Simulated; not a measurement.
{"material": "amorphous C₅₂H₄₈ at 1.693 g/cm³", "nominal_atomic_percent": {"C": 52.0, "H": 48.0}, "how_its_cells_were_made": "Learned potentials (NEPs) cooled 6 melts of about 150 atoms (starting temperature 3900 to 4000 K) at 8.8 to 35 K/ps, at the stated density. Of several coolings of each, the amorphous one of lowest energy was annealed by the learned potential PET-MAD. The amorphous ones were 6 from NEP89. VASP, in r²SCAN+rVV10 without spin, then relaxed each glass's atoms at 0 K. Springs hindered gas molecules from forming while it was hot. The density is an input. So fast a quench leaves far more dangling bonds than a real film has, and the composition may really crystallise or unmix.", "remarks": ["Some of these results are doubtful; see the notes after them."], "cell": "Number 3 of 6. One cell's values scatter about the glass's.", "atoms_in_the_cell": {"C": 78, "H": 72}, "structure": {"method": "A learned potential's quench, last relaxed in r²SCAN+rVV10 by our DFT code.", "cubic_cell_side_angstrom": 9.967, "positions_angstrom": {"C": [[5.89, 0.81, 2.39], [7.43, 9.92, 9.69], [8.21, 3.04, 3.51], [8.51, 0.25, 8.68], [0.89, 8.62, 5.39], [8.01, 6.07, 0.16], [9.92, 5.82, 3.14], [9.75, 0.58, 9.56], [5.73, 3.49, 7.84], [8.71, 2.69, 8.78], [9.77, 3.63, 8.28], [4.29, 1.66, 0.56], [9.93, 4.46, 5.66], [0.13, 6.71, 6.84], [3.05, 9.95, 8.87], [2.34, 5.36, 2.88], [0.65, 8.45, 2.82], [9.41, 1.99, 9.92], [9.95, 4.93, 9.07], [1.95, 9.72, 7.84], [3.94, 4.95, 6.94], [8.87, 3.93, 1.21], [4.11, 4.51, 9.38], [1.59, 2.87, 6.66], [9.73, 9.49, 2.12], [8.34, 6.75, 8.75], [6.59, 4.17, 2.33], [0.51, 7.92, 4.23], [6.48, 5.83, 0.35], [1.54, 9.91, 5.39], [3.97, 2.99, 1.28], [4.42, 9.64, 8.2], [0.07, 5.95, 5.67], [6.1, 3.3, 6.52], [8.07, 1.56, 7.92], [8.92, 4.9, 0.24], [9.61, 2.68, 1.08], [2.1, 3.82, 3.01], [1.21, 3.62, 5.49], [2.03, 0.45, 6.64], [0.38, 9.61, 0.7], [2.95, 2.92, 2.15], [1.98, 3.23, 4.43], [0.96, 2.91, 7.83], [6.0, 3.72, 3.64], [0.17, 6.58, 4.4], [6.65, 6.79, 4.58], [4.65, 0.55, 1.53], [7.15, 3.05, 4.39], [7.11, 2.66, 5.79], [5.92, 4.64, 1.13], [5.49, 7.38, 5.28], [2.07, 8.39, 2.37], [7.37, 6.42, 7.61], [2.73, 1.95, 4.81], [1.08, 7.47, 1.71], [1.12, 5.99, 2.16], [0.71, 7.67, 9.01], [6.31, 7.43, 7.6], [4.58, 4.3, 8.12], [9.84, 6.43, 8.37], [1.09, 8.55, 7.9], [0.7, 8.12, 0.37], [7.92, 3.81, 2.32], [5.48, 7.86, 6.6], [7.49, 8.01, 4.17], [0.64, 8.02, 6.67], [2.85, 5.92, 7.24], [8.68, 0.78, 5.65], [4.72, 4.12, 0.69], [1.94, 0.75, 4.35], [5.85, 7.08, 0.96], [4.41, 7.8, 4.37], [4.38, 7.21, 0.65], [4.4, 8.89, 6.88], [2.64, 1.82, 6.35], [8.04, 1.68, 6.4], [3.12, 1.36, 9.56]], "H": [[6.84, 8.82, 3.86], [7.92, 3.31, 9.19], [3.17, 6.68, 7.94], [2.51, 9.18, 1.79], [5.64, 0.95, 3.45], [0.95, 5.37, 1.28], [0.06, 2.19, 1.95], [6.33, 6.28, 3.68], [3.59, 2.02, 6.84], [7.93, 6.45, 6.68], [8.29, 7.82, 8.88], [2.54, 6.41, 6.32], [9.17, 2.58, 3.72], [2.55, 1.91, 2.23], [5.53, 4.55, 4.16], [8.33, 6.79, 0.94], [7.01, 1.61, 8.16], [7.25, 6.07, 5.14], [4.44, 7.22, 3.45], [6.07, 5.73, 9.32], [3.96, 8.08, 1.13], [3.58, 4.2, 6.23], [2.46, 5.79, 3.88], [8.69, 9.39, 8.0], [3.81, 0.34, 2.19], [6.58, 9.95, 2.33], [4.96, 0.61, 8.05], [4.96, 9.08, 8.94], [7.72, 9.09, 0.37], [6.49, 9.71, 9.23], [4.21, 7.29, 9.54], [3.28, 5.51, 2.36], [7.3, 0.82, 0.37], [3.13, 4.98, 9.47], [6.98, 5.39, 7.67], [9.69, 0.48, 2.65], [6.02, 7.09, 2.04], [4.47, 8.86, 4.09], [5.19, 3.0, 3.47], [1.24, 2.13, 8.51], [1.11, 3.66, 2.58], [4.82, 9.62, 0.95], [3.18, 2.13, 8.8], [9.5, 4.15, 6.66], [6.43, 1.7, 2.07], [2.74, 7.91, 3.05], [1.99, 5.41, 7.65], [1.0, 4.86, 9.47], [8.58, 0.74, 4.58], [2.2, 1.55, 0.14], [8.07, 8.37, 5.01], [1.33, 0.17, 0.89], [6.23, 3.08, 8.7], [9.26, 0.02, 6.13], [8.99, 6.14, 2.67], [9.79, 4.77, 3.36], [6.17, 7.91, 8.56], [3.81, 6.36, 0.98], [4.41, 9.62, 6.06], [3.45, 8.37, 6.76], [1.71, 0.58, 3.32], [5.46, 3.84, 5.85], [5.19, 1.84, 9.92], [8.71, 9.12, 2.08], [0.6, 0.66, 8.84], [2.9, 9.19, 9.64], [4.73, 5.48, 6.4], [9.18, 4.15, 4.94], [3.76, 1.93, 4.42], [6.37, 7.96, 0.59], [8.14, 7.76, 3.34], [3.42, 7.69, 4.82]]}}, "density": {"method": "It's an input.", "g_per_cm3": 1.69}, "pressure": {"method": "The static pressure at that density, in r²SCAN+rVV10 by our DFT code.", "known_error": "It was within 1.5 GPa of VASP's in 19 films. It depends on the quench, and isn't a prediction of a deposited film's stress.", "gpa": 2.6}, "thermal_conductivity": {"method": "Calculated by the harmonic theory of Allen and Feldman, in r²SCAN+rVV10 without spin, by our plane-wave PAW DFT code. That relaxed the cell's atoms again at its volume, to 0.003 eV/Å, and found its force constants by perturbation theory, at 500 eV and the k-point (¼, ¼, ¼). They were interpolated to 4×4×4 wavevectors. The long-ranged forces of the Born charges are left out in this cell, where the filled and empty levels at that k-point, which may be a defect's, lie within 0.5 eV, and the levels there are smeared by 0.05 eV. A mode's diffusivity sums its couplings to the others by the heat flux, and we gave that sum's delta function a Gaussian's standard deviation of 2.4 meV, which is four spacings of the lower half of the modes. The modes have Bose–Einstein statistics, and the structure is frozen at every temperature. Anharmonicity, the long free paths of sound waves, any electrons' heat and a film's interfaces are left out.", "known_error": "It failed its check, and can read far too low. For 17 films of silicon nitride, silicon and carbon at room temperature, it gave a median 0.7 of the measured value, and 0.4 to 1.0 for eight in ten. It told them apart no better than one constant does. Hydrogenated silicon came out at a third of the measured value, and a bulk diamond-like carbon at under a tenth. Three carbon films read 0.8 to 1.5 at room temperature, and 0.4 to 0.9 at 100 K.", "at_300_k_w_per_m_k": 0.96, "along_x_y_and_z_at_300_k_w_per_m_k": [0.631, 0.991, 1.26], "by_temperature_w_per_m_k": {"100 K": 0.38, "150 K": 0.575, "200 K": 0.732, "250 K": 0.858, "300 K": 0.96, "400 K": 1.11, "500 K": 1.21, "600 K": 1.28}}, "notes_on_the_results": {"remarks": ["The cells together hold free molecules, which a real film might lose: 1 C4H8."]}, "run_times": ["r²SCAN+rVV10 relaxation, perturbation theory and Allen–Feldman sums in our DFT code (150 atoms): 654 s on 16 vCPUs (AMD EPYC)."]}